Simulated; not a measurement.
{"series": "Capture at the (+1/0) level of interstitials in monoclinic ZrO₂", "what_changes": "the atom that is put in", "about": "These values are gathered from the members' own records, and the series may have further members that aren't given here. A pair of members is compared in the methods that have both. The methods disagree on it if two put it in opposite orders, each by more than any stated margin, and it's otherwise too close to tell if one is within that margin. Signs are counted likewise. A percentage is null where the mean size is within the margin. Agreement between methods doesn't show that they're right.", "quantities": [{"quantity": "the level above the valence band, in eV", "methods_and_checks": ["DFT, in supercells of 120 to 224 sites, with the screened hybrid HSE06, r²SCAN with 1/ε∞ of exact exchange (DD-r²SCAN), the middle-range hybrid HISS and plain r²SCAN. Each has its own band edges and its own curves, along the line between the two charges' minima. A small v is a vacancy. HSE06's levels passed their lab check, missing 55 measured ones, mostly in Si, Ge and GaN, by 0.13 eV on average (10% of the gap), while HISS's and r²SCAN's failed it. HSE06's differences within a host missed by 0.14 eV, nearly their own mean size, its only three in oxides were about 0.4 eV too shallow, and no gate oxide or silicon nitride was checked."], "members": [{"member": "H_i", "note": "0 is never the stable charge.", "HSE06": 5.05, "DD-r²SCAN": 5.47, "HISS": 5.77}, {"member": "C_i", "note": "+1 is never the stable charge. 0 is never the stable charge.", "HSE06": 3.63, "DD-r²SCAN": 4.07, "HISS": 4.29, "r²SCAN": 2.87}, {"member": "O_i", "note": "+1 is never the stable charge. Its own record has further notes.", "HSE06": 0.99, "DD-r²SCAN": 1.3, "r²SCAN": 0.32}, {"member": "Zr_i", "HSE06": 4.55, "DD-r²SCAN": 5.07, "HISS": 5.39, "r²SCAN": 3.69}]}, {"quantity": "the mean of the two charges' relaxation energies, in eV", "methods_and_checks": ["DFT, in supercells of 120 to 224 sites, with the screened hybrid HSE06, r²SCAN with 1/ε∞ of exact exchange (DD-r²SCAN), the middle-range hybrid HISS and plain r²SCAN. Each has its own band edges and its own curves, along the line between the two charges' minima. A small v is a vacancy. These missed their lab check: 20 in HSE06, mostly in GaN, were too large by 0.17 eV on average (53% of their mean), as an offset and not a factor, though changes within a host were good to 28%."], "members": [{"member": "H_i", "note": "0 is never the stable charge. HSE06's, DD-r²SCAN's and HISS's rest on an extended curve.", "HSE06": 0.76, "DD-r²SCAN": 0.84, "HISS": 0.91}, {"member": "C_i", "note": "+1 is never the stable charge. 0 is never the stable charge.", "HSE06": 1.36, "DD-r²SCAN": 1.42, "HISS": 1.5, "r²SCAN": 1.27}, {"member": "O_i", "note": "+1 is never the stable charge. Its own record has further notes. HSE06's, DD-r²SCAN's and r²SCAN's rest on an extended curve.", "HSE06": 1.52, "DD-r²SCAN": 1.59, "HISS": 1.75, "r²SCAN": 1.29}, {"member": "Zr_i", "HSE06": 0.6, "DD-r²SCAN": 0.63, "HISS": 0.65, "r²SCAN": 0.54}], "agreement": {"margin": 0.03, "all methods": {"on_each_member's_sign": {"agree": 4, "disagree": 0}, "on_each_pair's_order": {"agree": 5, "disagree": 0, "too_close_to_tell": 1}}, "DD-r²SCAN against HSE06": {"on_each_member's_sign": {"agree": 4, "disagree": 0}, "on_each_pair's_order": {"agree": 6, "disagree": 0}, "mean_difference": 0.06, "mean_absolute_difference_as_percent_of_the_mean_size": 5.7, "mean_absolute_difference_in_changes_between_members_as_percent_of_their_mean_size": 4.8}, "HISS against HSE06": {"on_each_member's_sign": {"agree": 4, "disagree": 0}, "on_each_pair's_order": {"agree": 6, "disagree": 0}, "mean_difference": 0.142, "mean_absolute_difference_as_percent_of_the_mean_size": 13.4, "mean_absolute_difference_in_changes_between_members_as_percent_of_their_mean_size": 16.4}, "r²SCAN against HSE06": {"on_each_member's_sign": {"agree": 3, "disagree": 0}, "on_each_pair's_order": {"agree": 2, "disagree": 0, "too_close_to_tell": 1}, "mean_difference": -0.127, "mean_absolute_difference_as_percent_of_the_mean_size": 10.9, "mean_absolute_difference_in_changes_between_members_as_percent_of_their_mean_size": 18.5}}}, {"quantity": "the classical barrier to capturing an electron, in eV, where the level is in the gap and the curves give one under 2.5", "methods_and_checks": ["DFT, in supercells of 120 to 224 sites, with the screened hybrid HSE06, r²SCAN with 1/ε∞ of exact exchange (DD-r²SCAN), the middle-range hybrid HISS and plain r²SCAN. Each has its own band edges and its own curves, along the line between the two charges' minima. A small v is a vacancy. These missed their lab check: half of 16 in HSE06 were 0.12 to 2.3 eV where the measured activation energy is under 0.09, so a high one doesn't show that the real capture is slow."], "members": [{"member": "H_i", "note": "0 is never the stable charge. HSE06's, DD-r²SCAN's and HISS's rest on an extended curve.", "HSE06": 0.07, "DD-r²SCAN": 0.01, "HISS": 0.07}, {"member": "C_i", "note": "+1 is never the stable charge. 0 is never the stable charge.", "HSE06": 0.02, "DD-r²SCAN": 0.06, "HISS": 0.02, "r²SCAN": 0.0}, {"member": "O_i", "note": "+1 is never the stable charge. Its own record has further notes. HSE06's is over 2.5."}, {"member": "Zr_i", "HSE06": 0.01, "DD-r²SCAN": 0.06, "HISS": 0.01, "r²SCAN": 0.0}], "agreement": {"margin": 0.03, "all methods": {"on_each_member's_sign": {"agree": 0, "disagree": 0, "too_close_to_tell": 3}, "on_each_pair's_order": {"agree": 0, "disagree": 2, "too_close_to_tell": 1}}, "DD-r²SCAN against HSE06": {"on_each_member's_sign": {"agree": 0, "disagree": 0, "too_close_to_tell": 3}, "on_each_pair's_order": {"agree": 0, "disagree": 2, "too_close_to_tell": 1}, "mean_difference": 0.01, "mean_absolute_difference_as_percent_of_the_mean_size": 150.0, "mean_absolute_difference_in_changes_between_members_as_percent_of_their_mean_size": 183.3}, "HISS against HSE06": {"on_each_member's_sign": {"agree": 1, "disagree": 0, "too_close_to_tell": 2}, "on_each_pair's_order": {"agree": 2, "disagree": 0, "too_close_to_tell": 1}, "mean_difference": 0.0, "mean_absolute_difference_as_percent_of_the_mean_size": 0.0, "mean_absolute_difference_in_changes_between_members_as_percent_of_their_mean_size": 0.0}, "r²SCAN against HSE06": {"on_each_member's_sign": {"agree": 0, "disagree": 0, "too_close_to_tell": 2}, "on_each_pair's_order": {"agree": 0, "disagree": 0, "too_close_to_tell": 1}, "mean_difference": -0.015, "mean_absolute_difference_as_percent_of_the_mean_size": null, "mean_absolute_difference_in_changes_between_members_as_percent_of_their_mean_size": null}}}, {"quantity": "the classical barrier to capturing a hole, in eV, where the level is in the gap and the curves give one under 2.5", "methods_and_checks": ["DFT, in supercells of 120 to 224 sites, with the screened hybrid HSE06, r²SCAN with 1/ε∞ of exact exchange (DD-r²SCAN), the middle-range hybrid HISS and plain r²SCAN. Each has its own band edges and its own curves, along the line between the two charges' minima. A small v is a vacancy. These missed their lab check: half of 16 in HSE06 were 0.12 to 2.3 eV where the measured activation energy is under 0.09, so a high one doesn't show that the real capture is slow."], "members": [{"member": "H_i", "note": "0 is never the stable charge. HSE06's is over 2.5."}, {"member": "C_i", "note": "+1 is never the stable charge. 0 is never the stable charge. HSE06's, DD-r²SCAN's and HISS's rest on an extended curve."}, {"member": "O_i", "note": "+1 is never the stable charge. Its own record has further notes. HSE06's, DD-r²SCAN's and r²SCAN's rest on an extended curve.", "HSE06": 0.04, "DD-r²SCAN": 0.0, "HISS": 0.02}, {"member": "Zr_i", "note": "HSE06's is over 2.5."}]}]}